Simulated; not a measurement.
{"formula": "BaNb2V2O11", "space_group": "R-3m", "property": "dielectric response", "method": {"name": "r²SCAN perturbation theory, at 0 K", "program": "dft", "known_error": "In our tests against measurements, in r²SCAN, electronic permittivities under 5, in transition metals' compounds, were typically 10% off (4 crystals)."}, "notes": ["The indices and the reflectance, at normal incidence, hold well below the gap and above the vibrations, and the polarisability is by Clausius and Mossotti's relation. A single permittivity is a mean over directions, and the single index and the reflectance follow from the mean electronic permittivity. The principal indices are listed lowest first, and the birefringence is their spread.", "Tensors have x along a and y in the plane of a and b, and a Born tensor is that of the atom at its site's listed position, with a row for each direction of the field. An element's sites are numbered in the structure's order.", "The listed frequencies are harmonic, at Γ and transverse, with each degenerate set given once, and a negative one is imaginary. Stability away from Γ wasn't calculated.", "The remaining notes are on the crystal's structure and ground state.", "In our tests on thirteen oxides of pentavalent V, the gap in r²SCAN was from 13% narrower than the measured one to 30% wider, and more often wider."], "values": {"static_permittivity": null, "electronic_permittivity": 4.43, "ionic_permittivity": null, "refractive_index": 2.1, "principal_refractive_indices": [2.004, 2.152, 2.152], "birefringence": 0.148, "reflectance_below_the_gap": 0.127, "electronic_polarisability_Å3_per_formula_unit": 32.1, "static_permittivity_tensor": null, "electronic_permittivity_tensor": [[4.63, 0, 0], [0, 4.63, 0], [0, 0, 4.02]], "born_charges_e": [{"site": "Ba", "mean": 2.83, "tensor": [[2.53, 0, 0], [0, 2.53, 0], [0, 0, 3.43]]}, {"site": "Nb", "mean": 8.9, "tensor": [[9.62, 0, 0], [0, 9.62, 0], [0, 0, 7.47]]}, {"site": "V", "mean": 4.44, "tensor": [[4.81, 0, 0], [0, 4.81, 0], [0, 0, 3.7]]}, {"site": "O1", "mean": -1.59, "tensor": [[-0.87, 0, 0], [0, -0.87, 0], [0, 0, -3.03]]}, {"site": "O2", "mean": -3.36, "tensor": [[-1.25, 0, 0], [0, -6.42, 3.16], [0, 2.18, -2.4]]}, {"site": "O3", "mean": -2.71, "tensor": [[-4.06, 1.8, 1.68], [1.8, -1.98, -0.97], [1.25, -0.72, -2.08]]}], "infrared_active_frequencies_cm-1": [-40, 47, 124, 130, 172, 243, 258, 343, 373, 397, 412, 536, 711, 812, 956, 1021], "permittivity_that_each_adds": null, "other_optical_frequencies_cm-1": [-31, 110, 127, 138, 186, 193, 311, 326, 340, 421, 446, 719, 946, 971], "highest_polar_longitudinal_frequency_cm-1": 1026}, "structure": {"cell": {"a": 5.556, "c": 28.258}, "sites": [["Ba", "3a", 0, 0, 0], ["Nb", "6c", 0, 0, 0.1306], ["V", "6c", 0, 0, 0.3982], ["O", "6c", 0, 0, 0.3402], ["O", "9d", 0.5, 0, 0.5], ["O", "18h", 0.1616, 0.8384, 0.0831]], "relaxed_in": "r²SCAN", "starting_structure": "a calculated one from the Materials Project"}, "ground_state": {"method": "r²SCAN", "program": "dft", "energy_above_hull_meV_per_atom": 0, "magnetic_order": "none"}, "notes_on_the_results": {"notes": ["The static permittivity is too unsure to count as a result. A vibration at Γ is imaginary, at 40i cm⁻¹, so in r²SCAN the crystal would distort, unless zero-point motion or heat holds it. The ions' response holds only at a minimum. Moving the atoms along the vibration at 40i cm⁻¹ would lower the space group to Cm or C2, or further, depending on how its components are combined. From the electrons and the real vibrations alone, the static permittivity would be 200 in the plane of a and b and 13.9 along c, with a mean of 138.", "The lowest optical vibration's kinetic energy is 61% O and 33% Ba, and the highest one's 94% O.", "By site, the lowest vibration's kinetic energy is 33% Ba, 30% O2, 17% O3 and 14% O1.", "The structure's symmetry forbids piezoelectricity."]}, "run_times": {"this_property": ["r²SCAN DFPT Γ-point phonons, permittivity and Born charges with their ground state (16 atoms, 64 k-points, 64-point k-mesh for the density and further k-points of its own for the field's response): 32 s on 16 vCPUs (AMD EPYC)."]}}